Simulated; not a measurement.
{"property": "formation energy and charge levels of a defect in a 2D semiconductor or insulator", "host": "monolayer WSe₂ (2H)", "formula": "WSe2", "defect": "Nb on a site of Se", "symbol": "Nb_Se", "series": ["Atoms on a site of Se, in monolayer WSe₂, with what is put in changing", "Monolayers with Nb on the site of an anion, with the host changing"], "method": "Plane-wave PAW DFT in our DFT code, on a free-standing monolayer that repeats only in its plane, with no symmetry and no vibrations. r²SCAN+rVV10 made 75 rough relaxations in a cell of 48 sites at one k-point, from different sites, remade bonds, random moves and net spins, and from the lowest neutral shapes among 120 relaxations in the learned potential PET-MAD and in another. r²SCAN+rVV10 relaxed the lowest few at each charge in the main cell of 108 sites at Γ, and HSE06, which has no dispersion here, relaxed the lowest few of those, and each charge's shape at the next. r²SCAN+rVV10 also tried HSE06's lowest. rev-vdW-DF2 relaxed only r²SCAN+rVV10's lowest, or failing that HSE06's. Each of these three functionals has its own lattice, which is held. Forces were brought under 0.025 eV/Å. The charges from −2 to +2 were tried. The screened hybrid is a single point on HSE06's structure. It is r²SCAN with a share of exact exchange that follows the sheet's calculated screening, from 6% at short range to 100% at long range. Spin–orbit coupling is only in the values that name it, which are single points with any moment along the normal. Each listed charge's lowest state in the main cell was tested by our DFT code's search for lower electronic states. A charged cell is corrected to a lone defect by our own form of the dielectric-slab correction (after Komsa and others, Phys. Rev. X 4, 031044), with r²SCAN+rVV10's static polarisabilities and the far atoms' potentials.", "lab_check_and_known_error": "This kind missed its lab check for levels, sites and ionisation energies, and passed it for the type of doping. The levels were measured by tunnelling in Mo and W dichalcogenides on substrates, while these sheets are free, and are themselves uncertain by 0.1 to 0.35 eV. With spin–orbit shifts added, HSE06's one-electron levels missed 21 measured depths by 0.30 eV on average (14% of the gap, against a mark of 10%), mostly by being shallower, and ordered 87% of clearly different pairs rightly. Its charge transition levels missed 12 by 0.29 eV (15%), the screened hybrid's by 0.27 (14%), and both ordered only 55% rightly. HSE06 had the measured type of doping in 24 of 26 cases, and the site, shape or spin in 10 of 14, some of them measured on thicker crystals, and two hosts' ionisation energies missed by 3% on average. Before doubtful measurements were set aside those were 25 of 29, 10 of 15 and, for three hosts, 6%. No formation energy was checked against a measurement. In r²SCAN+rVV10, and mostly in Mo and W dichalcogenides, a cell about twice as large moved formation energies and levels by 0.02 eV on average (under 1% of the mean energy or gap), though a shallow carrier's can move by 0.2. In that functional VASP repeated 49 formation energies to 0.02 eV on average (0.7% of their mean size), and 99 levels to under 0.01 eV (0.3% of the gap). In 59 cases from across this kind, a search with three times the starts found an HSE06 state that was over 0.1 eV lower (4% of a typical gap) at 10 of 195 charges, by up to 0.85 eV, though at none in a Mo or W dichalcogenide.", "definitions": "A defect counts as named while its guests stay near their sites and no other atom leaves its own by most of a bond. Other defects of the same atoms, such as swaps, weren't searched in full. Charge transition levels are thermodynamic, between the lowest shapes and spins found at each charge, and include the weakly screened energy of charging a sheet in vacuum. Of the band gaps, only the screened hybrid's and G₀W₀'s have that energy too, so a level just beyond another method's edge (a negative depth) can be inside a free sheet's gap. The screened hybrid's depths can be a few tenths of an eV too large, as its gap is mostly wider than G₀W₀'s and lacks spin–orbit coupling. A substrate or a dielectric would narrow the gap, and make donors and acceptors shallower. A carrier spreads over the cell if its mean weight on the outer half of the atoms is over 60% of that on all. A charge that is only such a carrier isn't counted, and a method that doesn't hold a charge has no value for its levels. A defect that is positive at mid-gap acts as a donor, and one that is negative as an acceptor, while a neutral one may still be a deep trap. There two charges are given where a level lies within 0.1 eV, and a neutral defect's spread carrier counts as given up. The screening length is 2π times the in-plane polarisability. One-electron levels are Kohn–Sham eigenvalues above that method's valence band, aligned by the far atoms with no charge correction. They're among the ten bands on either side of the last filled one, less those that spread over the cell. Without spin or spin–orbit coupling each holds two electrons. HSE06's solid reservoirs have r²SCAN+rVV10's cells, which are scaled to its own minimum unless they hold layers, chains or molecules. In a limit that is rich in one of the host's elements, the monolayer sets the other's, and no further compound is considered. A method in which the monolayer is unstable against its elements has no such limits. Heights count from the bent sheet, and nearest atoms are in Å from the defect's middle, with z along the normal. Moments are Hirshfeld's. A small v is a vacancy.", "notes": ["At the charge +2, r²SCAN+rVV10 didn't hold a further hole at the defect.", "At the charge -2, HSE06 didn't hold a further electron at the defect.", "In HSE06 the charge -1 is stable over less than 0.15 eV, which is within the method's error."], "host_values": {"lattice_constants_Å": {"HSE06": [3.287], "r²SCAN+rVV10": [3.299], "rev-vdW-DF2": [3.304]}, "bonds_in_HSE06_Å": {"W–Se": [2.52]}, "band_gap_eV": {"HSE06": 2.08, "screened hybrid": 2.58, "r²SCAN+rVV10": 1.7, "rev-vdW-DF2": 1.6, "r²SCAN+rVV10 with spin–orbit coupling": 1.41, "G₀W₀ from r²SCAN, on HSE06's structure": 2.35}, "valence_band_from_the_vacuum_eV": {"HSE06": -5.47, "screened hybrid": -5.77, "r²SCAN+rVV10": -5.34, "rev-vdW-DF2": -5.31, "r²SCAN+rVV10 with spin–orbit coupling": -5.09}, "static_screening_length_in_r²SCAN+rVV10_Å": 44.1, "formation_energy_eV_per_formula_unit": {"HSE06": -1.94, "r²SCAN+rVV10": -1.62, "rev-vdW-DF2": -1.48}}, "formation_energy_when_neutral_eV": {"from bcc Nb and solid Se (P3_121)": {"HSE06": 4.21, "r²SCAN+rVV10": 4.31, "rev-vdW-DF2": 4.29}, "on the two limits": "They are lower bounds, since a guest's own compounds with the host's elements may form first, which can raise them by several eV.", "W-rich, with Nb from bcc Nb": {"HSE06": 3.24, "r²SCAN+rVV10": 3.5, "rev-vdW-DF2": 3.55}, "Se-rich, with Nb from bcc Nb": {"HSE06": 4.21, "r²SCAN+rVV10": 4.31, "rev-vdW-DF2": 4.29}}, "charge_with_the_Fermi_level_at_mid_gap": {"HSE06": "0", "screened hybrid": "0", "r²SCAN+rVV10": "0", "rev-vdW-DF2": "0"}, "charges_stable_within_the_gap": {"HSE06": [1, 0, -1], "screened hybrid": [1, 0, -1]}, "charge_transition_levels": [{"transition": "(+1/0)", "from_the_vacuum_eV": {"HSE06": -4.69, "screened hybrid": -4.72, "r²SCAN+rVV10": -4.7, "rev-vdW-DF2": -4.65, "r²SCAN+rVV10 with spin–orbit coupling": -4.69}, "above_the_valence_band_eV": {"HSE06": 0.78, "screened hybrid": 1.05, "r²SCAN+rVV10": 0.64, "rev-vdW-DF2": 0.66, "r²SCAN+rVV10 with spin–orbit coupling": 0.4}, "below_the_conduction_band_eV": {"HSE06": 1.29, "screened hybrid": 1.53, "r²SCAN+rVV10": 1.06, "rev-vdW-DF2": 0.94, "r²SCAN+rVV10 with spin–orbit coupling": 1.01}}, {"transition": "(0/-1)", "from_the_vacuum_eV": {"HSE06": -3.42, "screened hybrid": -3.45, "r²SCAN+rVV10": -3.53, "rev-vdW-DF2": -3.67, "r²SCAN+rVV10 with spin–orbit coupling": -3.54}, "above_the_valence_band_eV": {"HSE06": 2.06, "screened hybrid": 2.32, "r²SCAN+rVV10": 1.81, "rev-vdW-DF2": 1.64, "r²SCAN+rVV10 with spin–orbit coupling": 1.55}, "below_the_conduction_band_eV": {"HSE06": 0.02, "screened hybrid": 0.26, "r²SCAN+rVV10": -0.11, "rev-vdW-DF2": -0.04, "r²SCAN+rVV10 with spin–orbit coupling": -0.14}}], "agreement_of_the_methods": "HSE06, r²SCAN+rVV10 and rev-vdW-DF2 agree on the sign of the formation energy from the elements, and span 0.10 eV, or 2% of the largest. HSE06, screened hybrid, r²SCAN+rVV10 and rev-vdW-DF2 agree on its charge at mid-gap. From the vacuum, the 4 functionals' (+1/0) levels span 0.07 eV, or 3% of HSE06's gap. From the vacuum, the 4 functionals' (0/-1) levels span 0.25 eV, or 12% of HSE06's gap.", "states": [{"charge": 1, "method": "HSE06", "net_spin_μB": 0, "structure": "One Nb lies 0.13 Å outwards from a site of Se, with 3 W at 2.60 Å and 6 Se at 3.17 (×3) and 3.18 (×3) Å.", "Bader_charges_e": ["Nb +0.89"], "one_electron_levels_in_the_gap_eV": {"HSE06": ["1.55 (×2): empty, 44% on Nb, 31% on W, 25% on Se", "1.96: empty, 39% on Nb, 32% on W, 29% on Se"], "r²SCAN+rVV10 with spin–orbit coupling": ["0.86 (×4): empty", "1.29 (×2): empty"]}, "charge_correction_eV": 0.79, "nearest_atoms": ["Nb 0.00 0.00 1.67", "W -1.57 0.90 -0.20", "W -0.01 -1.81 -0.20", "W 1.56 0.90 -0.20", "Se 3.16 -0.02 1.57", "Se 1.56 2.75 1.57", "Se 1.59 -2.74 1.57", "Se -1.58 2.75 1.57", "Se -3.18 -0.02 1.57", "Se -1.61 -2.74 1.57", "Se -0.01 0.00 -1.96"]}, {"charge": 0, "method": "HSE06", "net_spin_μB": 1, "structure": "One Nb lies 0.23 Å outwards and 0.28 Å sideways from a site of Se, with 3 W at 2.63 (×2) and 2.80 Å and 4 Se at 2.93 (×2) and 3.20 (×2) Å.", "largest_moments_μB": ["Nb 0.90", "W 0.11", "W -0.08", "W -0.08", "W -0.05"], "Bader_charges_e": ["Nb +0.83"], "one_electron_levels_in_the_gap_eV": {"HSE06": ["0.12: up, filled, 66% on W, 27% on Se, 8% on Nb", "0.64: up, filled, 58% on Nb, 23% on W, 19% on Se", "1.98: up, empty, 45% on W, 29% on Se, 25% on Nb", "0.17: down, filled, 63% on W, 26% on Se, 10% on Nb"], "r²SCAN+rVV10 with spin–orbit coupling": ["0.62: filled", "1.28: empty", "1.35: empty"]}, "nearest_atoms": ["Nb 0.00 0.00 1.79", "W 0.00 -2.06 -0.12", "W -1.59 0.66 -0.21", "W 1.59 0.66 -0.21", "Se -1.56 2.47 1.58", "Se 1.56 2.47 1.58", "Se -1.60 -3.02 1.60", "Se 1.60 -3.02 1.60", "Se -3.18 -0.29 1.55", "Se 3.18 -0.29 1.55", "Se 0.00 -0.27 -1.91"]}, {"charge": -1, "method": "HSE06", "net_spin_μB": 2, "structure": "One Nb lies 0.25 Å outwards from a site of Se, with 3 W at 2.68 Å and 6 Se at 3.18 (×3) and 3.19 (×3) Å.", "largest_moments_μB": ["Nb 1.48", "W 0.17", "W 0.17", "W 0.17", "W -0.16", "W -0.16", "W -0.16"], "Bader_charges_e": ["Nb +0.73"], "one_electron_levels_in_the_gap_eV": {"HSE06": ["0.18 (×2): up, filled, 64% on W, 26% on Se, 10% on Nb", "1.33 (×2): up, filled, 52% on Nb, 26% on W, 23% on Se", "0.28 (×2): down, filled, 59% on W, 26% on Se, 15% on Nb"], "r²SCAN+rVV10 with spin–orbit coupling": ["0.16: filled", "1.10 (×2): filled"]}, "charge_correction_eV": 0.69, "nearest_atoms": ["Nb 0.00 0.00 1.81", "W -1.59 0.91 -0.15", "W -0.01 -1.82 -0.16", "W 1.57 0.91 -0.16", "Se 3.16 -0.02 1.57", "Se 1.55 2.76 1.57", "Se -1.62 -2.73 1.57", "Se 1.59 -2.74 1.57", "Se -3.19 -0.02 1.57", "Se -1.59 2.76 1.57", "Se -0.01 0.00 -1.89"], "next_states_found": [{"higher_by_eV": {"HSE06": 0.17}, "net_spin_μB": 0, "structure": "One Nb lies 0.22 Å outwards from a site of Se, with 3 W at 2.64 and 2.67 (×2) Å and 6 Se at 3.16 (×2), 3.17 (×2) and 3.20 (×2) Å. Its moments are opposed (a broken-symmetry state), so this isn't a true gap between multiplets."}]}], "run_times": ["r²SCAN+rVV10 single point in our DFT code (48 atoms): 18 s on 4 vCPUs (AMD EPYC).", "r²SCAN+rVV10 rough relaxations of the search, up to eight in turn, in our DFT code, 17 runs (48 atoms): 38 to 4,918 s each on 4 vCPUs (AMD EPYC, Intel Xeon).", "relaxations with a learned potential, and not DFT (48 atoms): 7 s on one shared H100.", "relaxations with the learned potential PET-MAD, and not DFT (48 atoms): 206 s on 16 vCPUs (AMD EPYC).", "r²SCAN+rVV10 single point in our DFT code, 5 runs (108 atoms): 36 to 179 s each on 16 vCPUs (AMD EPYC, Intel Xeon).", "r²SCAN+rVV10 relaxation in our DFT code, 11 runs (108 atoms): 55 to 884 s each on 16 vCPUs (AMD EPYC, AMD EPYC 9755, Intel Xeon).", "HSE06 single point in our DFT code (108 atoms): 14 s on one H200.", "HSE06 relaxation in our DFT code, 9 runs (108 atoms): 13 to 48 s each on one H100.", "HSE06 search for a lower electronic state in our DFT code, 3 runs (108 atoms): 49 to 58 s each on one H100.", "r²SCAN+rVV10 search for a lower electronic state in our DFT code, 4 runs (108 atoms): 423 to 869 s each on 16 vCPUs (AMD EPYC, Intel Xeon).", "screened hybrid single point in our DFT code (108 atoms): 24 s on one H100.", "screened hybrid single point with a search for a lower electronic state in our DFT code, 3 runs (108 atoms): 52 to 122 s each on one H100.", "rev-vdW-DF2 single point in our DFT code (108 atoms): 27 s on 16 vCPUs (AMD EPYC).", "rev-vdW-DF2 relaxation with a search for a lower electronic state in our DFT code, 3 runs (108 atoms): 63 to 881 s each on 16 vCPUs (AMD EPYC, Intel Xeon).", "r²SCAN+rVV10 spin–orbit single point in our DFT code (108 atoms): 14 s on one H100.", "r²SCAN+rVV10 spin–orbit single point with a search for a lower electronic state in our DFT code, 3 runs (108 atoms): 20 to 43 s each on one H100."]}